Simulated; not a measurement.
{"formula": "Ag3Mn(PO4)2", "space_group": "P-1", "property": "effective masses", "method": {"name": "r²SCAN+U without spin–orbit coupling or phonons, as the bare bands' conductivity masses, averaged over each edge's carriers at 300 K", "program": "The DFT code and BoltzTraP2 26.3.1"}, "notes": ["A carrier's mass is the harmonic mean over directions.", "The distance to the next band is the least at one k-point, among the states within 0.1 eV of the edge.", "The moments are held in their order, which a real crystal may have lost at 300 K. Another order, even of nearly the same energy, can halve or double a heavy mass.", "These masses can depend strongly on the U, and with the same U two codes differed by a quarter in one of our tests. Real carriers in such a crystal may hop as small polarons, which are left out.", "The remaining notes are on the crystal's structure and ground state.", "In our tests on oxides, the gap in r²SCAN with a U missed measured ones by 0.5 eV on average, and was about as often too wide as too narrow.", "r²SCAN+U can choose the wrong magnetic order, or give one to a crystal that really has none."], "caution": "Some of these results are doubtful; see the notes after them.", "structure": {"cell": {"a": 4.773, "b": 5.228, "c": 7.63, "alpha": 83.41, "beta": 85.23, "gamma": 64.31}, "sites": [["Ag", "1a", 0, 0, 0], ["Ag", "2i", 0.3697, 0.3561, 0.1433], ["Mn", "1b", 0, 0, 0.5], ["P", "2i", 0.3537, 0.3035, 0.7011], ["O", "2i", 0.1884, 0.2274, 0.5684], ["O", "2i", 0.2189, 0.2726, 0.8909], ["O", "2i", 0.2935, 0.9079, 0.2976], ["O", "2i", 0.3183, 0.6111, 0.6642]], "relaxed_in": "r²SCAN+U (U = 1.7 eV on Mn)", "starting_structure": "a guess, made by putting other elements into another crystal's structure, and relaxing or resizing it with learned potentials"}, "values": {"electron_mass_mₑ": 13, "electron_masses_by_direction_mₑ": {"at 23° from a": 8.2, "at 4° from [011]": 11, "at 28° from the normal to the ac plane": 49}, "electron_density_of_states_mass_mₑ": 12, "effective_density_of_conduction_states_at_300_K_per_cm3": 1e+21, "distance_to_the_next_conduction_band_of_its_spin_eV": 0.72, "hole_mass_mₑ": 3.2, "hole_masses_by_direction_mₑ": {"at 9° from the normal to the ac plane": 2.1, "at 11° from a": 2.9, "at 2° from c": 9.2}, "hole_density_of_states_mass_mₑ": 4.3, "effective_density_of_valence_states_at_300_K_per_cm3": 2.2e+20, "distance_to_the_next_valence_band_of_its_spin_eV": 0.03}, "ground_state": {"method": "r²SCAN+U", "program": "dft", "energy_above_hull_meV_per_atom": 0, "magnetic_order": "antiferromagnetic"}, "notes_on_the_results": {"notes": ["The gap of these bands, 1.25 eV, is well under HSE06's, 2.69, but HSE06 can overstate the gaps of such compounds, so either may be the nearer.", "The magnetic cell is twice as large as the crystal's primitive cell. That folds the bands, so the next band can be the same one, brought from another wavevector."], "on_the_method": {"known_error": "We have no test on magnets or on bands as narrow as its electrons' and holes', whose masses depend strongly on the functional and the U, and whose real carriers often hop as small polarons."}}, "run_times": {"this_property": ["r²SCAN+U single point with band energies, 6 runs (28 atoms, 112 k-points, spin-polarised): from 31 s (bands at 1 k-point) to 1.9 min (bands at 304 k-points) on 16 vCPUs (AMD EPYC), summing to 7.5 min.", "BoltzTraP2, band interpolation and Boltzmann transport (28 atoms, 10 bands, 390 irreducible k-points): 10 s on 4 vCPUs (Intel Xeon).", "Together these used 2.0 vCPU-hours."]}}